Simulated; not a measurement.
{"formula": "MnRh4", "space_group": "I4/m", "property": "orbital make-up of the electronic states", "method": {"name": "r²SCAN, with Löwdin's projections of the states", "program": "our DFT code", "known_error": "In our tests on 61 crystals, our DFT code and VASP agreed within 0.05 eV on a centre and 1 point on a share nine times in ten, but another choice of orbitals often changes a share by 10 to 60% of itself, and typically moves a centre by 0.1 eV, or by 0.3 for an early metal's d and 0.7 for a metal's p."}, "notes": ["Our DFT code projects the states on free atoms' orbitals, made orthogonal by Löwdin's method, and our own script averages over energy, so counts and shares are approximate.", "A shell's centre is the mean energy of the middle 80% of its filled states, over all its element's atoms, and its marks are the means around their 10% and 90% points. Its count includes its share of the bonds, so a formally empty shell has one too.", "Energies are from the Fermi level, and states are counted down to −12 eV. A shell may have gaps between its marks, so its centre is a mean and needn't be a level. Weight in a distant band can pull a mark far out, and the centre too.", "Densities of states are of both spins, and are converged to about 5%, except beside narrow peaks and in dips. Those at the Fermi level are averaged over about 0.1 eV, so beside a steep edge they take in its tail.", "The rest of the states lies in shells that aren't named, such as most elements' outer s, or in no orbital, as between the atoms. Most metals' empty p shells aren't projected on, so their neighbours' counts and shares take in part of that weight.", "The remaining notes are on the crystal's structure and ground state.", "r²SCAN can give a metal moments that are too large, or that the real one lacks, and can choose the wrong order."], "values": {"filled_shells": {"Mn 3d": {"electrons_per_atom": 5.5, "centre_eV": -2.93, "lower_mark_eV": -5.0, "upper_mark_eV": -1.0}, "Rh 4d": {"electrons_per_atom": 8.2, "centre_eV": -2.96, "lower_mark_eV": -5.3, "upper_mark_eV": -0.7}}, "states_at_the_fermi_level_per_eV_per_atom": 1.15, "mean_states_per_eV_per_atom_in_ranges_from_the_fermi_level": {"−1.5 to 0 eV": 1.27, "−0.3 to 0 eV": 0.99, "0 to 0.3 eV": 1.11, "0 to 1.5 eV": 0.83}, "shares_at_the_fermi_level_percent": {"Rh 4d": 84, "Mn 3d": 9, "the rest": 7}, "states_at_the_fermi_level_per_eV_per_atom_of_its_element": {"Mn 3d": 0.51, "Rh 4d": 1.21}}, "structure": {"cell": {"a": 6.003, "c": 3.81}, "sites": [["Mn", "2a", 0, 0, 0], ["Rh", "8h", 0.1987, 0.3976, 0]], "relaxed_in": "r²SCAN", "starting_structure": "a calculated one from the Alexandria database"}, "ground_state": {"method": "r²SCAN", "program": "our DFT code", "energy_above_hull_meV_per_atom": 13, "magnetic_order": "antiferromagnetic"}, "notes_on_the_results": {"notes": ["Within 1.5 eV of the Fermi level the density of states, per eV and atom and averaged over about 0.1 eV, is highest (1.54) at −0.70 eV. Within 1.5 eV of the Fermi level it is lowest (0.45) at +1.15 eV."]}, "run_times": {"this_property": ["Our DFT code, r²SCAN single point with density of states (10 atoms, 324 k-points, 2,057-point k-mesh for the density of states, spin-polarised): 56 s on 16 vCPUs (AMD EPYC)."]}}